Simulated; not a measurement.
{"formula": "C15H10F6S2", "space_group": "P-1", "property": "relaxed structure and formation energy", "method": {"name": "r²SCAN+rVV10", "program": "dft", "known_error": "On molecular and organic crystals with hydrogen in our tests, none with a Hubbard U, it put 14 formation energies 0.1 eV per atom below their measured enthalpies, and made volumes 5% too small, on average. Its competing phases and elements may have used any of our builds. Put on one zero, their energies agreed within 0.13 meV per atom in nine of ten, but about one magnetic run in fifty ended in another state."}, "notes": ["The hull is built from a list of measured and predicted phases of these elements, in the same method. Most of those were relaxed by a learned potential and then loosely by DFT, which in a few left the potential's cell as it was.", "The formation energy leaves out zero-point energy, which matters with so much hydrogen.", "The cohesive energy is relative to free atoms, and not to free molecules.", "An organic compound can lie far above the hull and still keep, since its bonds change only over high barriers.", "The groups are judged by their atoms' distances, and leave out bonds to metals.", "A label such as C1 counts that element's sites, in the structure's order.", "The formation energy is relative to graphite, H₂ molecules, orthorhombic S₈ and F₂ molecules.", "Our list of phases has no other structure of this formula, so none was compared.", "In a crystal of molecules, the gap in r²SCAN+rVV10 was typically 35 to 45% narrower than by G₀W₀ in our tests."], "structure": {"cell": {"a": 8.511, "b": 9.53, "c": 10.506, "alpha": 77.53, "beta": 66.24, "gamma": 66.58}, "sites": [["C", "2i", 0.0214, 0.125, 0.1985], ["C", "2i", 0.0594, 0.76, 0.4619], ["C", "2i", 0.0796, 0.886, 0.3521], ["C", "2i", 0.2032, 0.0502, 0.1749], ["C", "2i", 0.2383, 0.9117, 0.2612], ["C", "2i", 0.2674, 0.7102, 0.0502], ["C", "2i", 0.2628, 0.2747, 0.7647], ["C", "2i", 0.3103, 0.5763, 0.1495], ["C", "2i", 0.3231, 0.4138, 0.7442], ["C", "2i", 0.3477, 0.3215, 0.2818], ["C", "2i", 0.4097, 0.5478, 0.2351], ["C", "2i", 0.4211, 0.8064, 0.2521], ["C", "2i", 0.4323, 0.4002, 0.3089], ["C", "2i", 0.443, 0.135, 0.741], ["C", "2i", 0.4895, 0.6515, 0.2469], ["H", "2i", -0.0577, 0.8027, 0.5556], ["H", "2i", -0.0416, 0.3312, 0.5727], ["H", "2i", 0.0426, 0.7701, 0.8528], ["H", "2i", 0.1339, 0.7967, 0.0976], ["H", "2i", 0.181, 0.7089, 0.4905], ["H", "2i", 0.3091, 0.0889, 0.0956], ["H", "2i", 0.3699, 0.7648, 0.0155], ["H", "2i", 0.2673, 0.6745, 0.9584], ["H", "2i", 0.3427, 0.209, 0.3237], ["H", "2i", 0.5049, 0.3567, 0.3811], ["S", "2i", 0.1085, 0.9695, 0.6725], ["S", "2i", 0.2437, 0.4235, 0.164], ["F", "2i", 0.1463, 0.265, 0.8966], ["F", "2i", 0.1787, 0.285, 0.6771], ["F", "2i", 0.2013, 0.5159, 0.8417], ["F", "2i", 0.3231, 0.4897, 0.6179], ["F", "2i", 0.4161, 0.0175, 0.837], ["F", "2i", 0.5012, 0.9194, 0.3858]], "relaxed_in": "r²SCAN+rVV10", "before_relaxation": {"source": "a measured one from the Crystallography Open Database", "space_group": "P-1", "cell": {"a": 8.71, "b": 9.749, "c": 11.197, "alpha": 75.05, "beta": 67.31, "gamma": 65.66}, "sites": [["C", "2i", 0.0122, 0.1263, 0.207], ["C", "2i", 0.06, 0.7532, 0.4538], ["C", "2i", 0.0762, 0.8825, 0.3502], ["C", "2i", 0.1866, 0.0497, 0.182], ["C", "2i", 0.2247, 0.9086, 0.2634], ["C", "2i", 0.2726, 0.7167, 0.0464], ["C", "2i", 0.2898, 0.2734, 0.7561], ["C", "2i", 0.311, 0.5837, 0.1456], ["C", "2i", 0.3349, 0.4084, 0.7488], ["C", "2i", 0.3385, 0.3334, 0.2777], ["C", "2i", 0.4014, 0.5524, 0.2324], ["C", "2i", 0.4061, 0.8042, 0.254], ["C", "2i", 0.4184, 0.4071, 0.3068], ["C", "2i", 0.4602, 0.1378, 0.7401], ["C", "2i", 0.4784, 0.6548, 0.2454], ["H", "2i", 0.0008, 0.7899, 0.5376], ["H", "2i", 0.0076, 0.2945, 0.5602], ["H", "2i", 0.0365, 0.7803, 0.8372], ["H", "2i", 0.1465, 0.7627, 0.0628], ["H", "2i", 0.1763, 0.6808, 0.4509], ["H", "2i", 0.2736, 0.0844, 0.1187], ["H", "2i", 0.3177, 0.7891, 0.0513], ["H", "2i", 0.3287, 0.6841, 0.9611], ["H", "2i", 0.3347, 0.2381, 0.3179], ["H", "2i", 0.4779, 0.3678, 0.3683], ["S", "2i", 0.1101, 0.9688, 0.6696], ["S", "2i", 0.2459, 0.4345, 0.1597], ["F", "2i", 0.1775, 0.2552, 0.8771], ["F", "2i", 0.2087, 0.2913, 0.675], ["F", "2i", 0.2212, 0.4971, 0.8405], ["F", "2i", 0.3251, 0.4958, 0.6361], ["F", "2i", 0.4372, 0.0232, 0.8331], ["F", "2i", 0.4883, 0.9129, 0.373]]}}, "values": {"formation_energy_eV_per_atom": -0.393, "energy_above_hull_meV_per_atom": 256, "cohesive_energy_eV_per_atom": 4.95, "band_gap_eV": 2.93, "gap_is_direct": true, "least_direct_gap_eV": 2.93, "density_g_per_cm3": 1.71, "volume_Å3_per_atom": 10.82, "magnetic_order": "none", "covalent_groups_of_non_metals_per_formula_unit": {"C15H10F6S2": 1}, "dimensions_of_bonding": 0, "is_polar": false, "nearest_neighbours_Å": {"C–H": 1.08, "C–F": 1.34, "C–C": 1.36, "C–S": 1.71}, "neighbours": {"C1 and C10": "1 H at 1.08 Å, 1 C at 1.36 Å and 1 S at 1.71 Å (C–C–S 111°)", "C2 and C6": "3 H at 1.09 Å and 1 C at 1.49 Å", "C3 and C8": "2 C at 1.39 to 1.49 Å (129° apart) and 1 S at 1.72 Å", "C4 and C13": "1 H at 1.08 Å and 2 C at 1.36 to 1.43 Å (C–C–C 113°)", "C5, C11, C12 and C15": "3 C at 1.36 to 1.50 Å", "C7, C9 and C14": "2 F at 1.34 to 1.37 Å and 2 C at 1.50 to 1.55 Å", "H1, H2, H3, H4, H5, H6, H7, H8, H9 and H10": "1 C at 1.08 to 1.09 Å", "S1 and S2": "2 C at 1.71 to 1.72 Å (93° apart)", "F1, F2, F3, F4, F5 and F6": "1 C at 1.34 to 1.37 Å"}, "lowest_mixture_of_other_formulas": [{"formula": "C", "share_of_atoms": 0.424}, {"formula": "HF", "space_group": "Cmc2_1", "share_of_atoms": 0.364, "formation_energy_eV_per_atom": -1.678, "structure_is_from": "our own calculations"}, {"formula": "CH4", "space_group": "I-43m", "share_of_atoms": 0.151, "formation_energy_eV_per_atom": -0.258, "structure_is_from": "the Materials Project"}, {"formula": "S", "share_of_atoms": 0.061}], "energy_above_that_mixture_meV_per_atom": 256}, "measured": ["Measured at an unlisted temperature: a = 8.710 Å, b = 9.749 Å, c = 11.197 Å, α = 75.05°, β = 67.31° and γ = 65.66° (Zhou et al., Zeitschrift für Kristallographie - New Crystal Structures 219, 293, 2004; COD 8100123). The relaxed volume is 10.0% smaller. In the measured cell, the relaxed fractional coordinates put every atom but H within 0.29 Å of its measured place, and every H within 0.60 Å. A measured place of H is often rough, above all where it was found with X-rays, which hardly see H and put it too near the atom that it is bonded to. One C atom's 2 nearest C in the measured crystal lie at a mean of 1.50 Å, and in the relaxed one the same atoms lie at a mean of 1.55 Å. One C atom's 2 nearest F in the measured crystal lie at a mean of 1.33 Å, and in the relaxed one the same atoms lie at a mean of 1.36 Å. Either the calculation or the measurement may be at fault, since published coordinates are often much less sure than the cell."], "notes_on_the_results": {"notes": ["DFT reaches this structure both by itself and after a learned potential has taken the relaxation's first steps. No distortion of lower symmetry was looked for, except any that an order of spins or orbitals brings, so the crystal may be unstable against one.", "Its volume ends 10% smaller and its cell's c ends 6% shorter than in the measured structure from which it began. The calculation leaves out thermal and zero-point expansion.", "The strongest bonds, judged by their lengths, form separate C₁₅H₁₀S₂F₆ groups, and the shortest contact between those is H–F at 2.26 Å. Between atoms other than H it is F–F at 3.08 Å.", "No moments survive from a start with parallel spins.", "The band gap is direct, at the zone-boundary point k = (0.5, 0.5, 0). The conduction bands are as low at Γ, to within 0.01 eV. Here k is in the reciprocal axes of the conventional cell."]}, "run_times": {"relaxation_and_ground_state": ["The learned potential PET-MAD, first guess at the structure, which DFT may not use (66 atoms): 55 s on 4 vCPUs (AMD EPYC).", "r²SCAN+rVV10 single point, 2 runs (66 atoms, spin-polarised): 23 s (12 k-points) and 34 s (18 k-points) on 16 vCPUs (Intel Xeon).", "r²SCAN+rVV10 relaxation, 5 runs (66 atoms): from 6 s (12 k-points, 2 steps) to 1.9 min (18 k-points, 16 steps) on 16 vCPUs, summing to 5.5 min.", "r²SCAN+rVV10 single point with band energies, 2 runs (66 atoms, 18 k-points): 13 s (bands at 42 k-points) and 18 s (bands at 69 k-points) on 16 vCPUs (AMD EPYC).", "Together these used 1.9 vCPU-hours."]}}